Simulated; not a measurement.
{"formula": "Y2PS", "space_group": "P4/mmm", "property": "orbital make-up of the electronic states", "method": {"name": "r²SCAN, with Löwdin's projections of the states", "program": "our DFT code", "known_error": "In our tests on 61 crystals, our DFT code and VASP agreed within 0.05 eV on a centre and 1 point on a share nine times in ten, but another choice of orbitals often changes a share by 10 to 60% of itself, and typically moves a centre by 0.1 eV, or by 0.3 for an early metal's d and 0.7 for a metal's p."}, "notes": ["Our DFT code projects the states on free atoms' orbitals, made orthogonal by Löwdin's method, and our own script averages over energy, so counts and shares are approximate.", "A shell's centre is the mean energy of the middle 80% of its filled states, over all its element's atoms, and its marks are the means around their 10% and 90% points. Its count includes its share of the bonds, so a formally empty shell has one too.", "Energies are from the Fermi level, and states are counted down to −17 eV. A shell may have gaps between its marks, so its centre is a mean and needn't be a level. Weight in a distant band can pull a mark far out, and the centre too.", "Densities of states are of both spins, and are converged to about 5%, except beside narrow peaks and in dips. Those at the Fermi level are averaged over about 0.1 eV, so beside a steep edge they take in its tail.", "The rest of the states lies in shells that aren't named, such as most elements' outer s, or in no orbital, as between the atoms. Most metals' empty p shells aren't projected on, so their neighbours' counts and shares take in part of that weight.", "The d shell of Y is wide enough to take in part of the neighbours' states, so its weight in the filled states and at the Fermi level can be too high."], "values": {"filled_shells": {"Y 4d": {"electrons_per_atom": 2.1, "centre_eV": null, "lower_mark_eV": null, "upper_mark_eV": -0.6}, "P 3p": {"electrons_per_atom": 4.0, "centre_eV": -3.34, "lower_mark_eV": -4.6, "upper_mark_eV": -2.4}, "S 3p": {"electrons_per_atom": 4.7, "centre_eV": -5.33, "lower_mark_eV": -6.1, "upper_mark_eV": -4.2}}, "states_at_the_fermi_level_per_eV_per_atom": 0.29, "mean_states_per_eV_per_atom_in_ranges_from_the_fermi_level": {"−1.5 to 0 eV": 0.17, "−0.3 to 0 eV": 0.26, "0 to 0.3 eV": 0.32, "0 to 1.5 eV": 0.48}, "shares_at_the_fermi_level_percent": {"Y 4d": 81, "P 3p": 7, "S 3p": 5, "the rest": 7}, "states_at_the_fermi_level_per_eV_per_atom_of_its_element": {"Y 4d": 0.46, "P 3p": 0.084, "S 3p": 0.058}}, "structure": {"cell": {"a": 3.962, "c": 5.595}, "sites": [["Y", "1a", 0, 0, 0], ["Y", "1d", 0.5, 0.5, 0.5], ["P", "1b", 0, 0, 0.5], ["S", "1c", 0.5, 0.5, 0]], "relaxed_in": "r²SCAN", "starting_structure": "a calculated one from the Alexandria database"}, "ground_state": {"method": "r²SCAN", "program": "our DFT code", "energy_above_hull_meV_per_atom": 0, "magnetic_order": "none"}, "notes_on_the_results": {"notes": ["Part of Y 4d lies far down, among the s bands, which pull its lower mark down to −10.4 eV, and can pull its centre too, which comes out at −4.05 eV, so neither is given as a value.", "Within 1.5 eV of the Fermi level the density of states, per eV and atom and averaged over about 0.1 eV, is highest (0.67) at +1.45 eV. Within 1.5 eV of the Fermi level it is lowest (0.041) at the lower end of that range."]}, "run_times": {"this_property": ["Our DFT code, r²SCAN single point with density of states (4 atoms, 567 k-points, 3,468-point k-mesh for the density of states): 17 s on 4 vCPUs (AMD EPYC)."]}}